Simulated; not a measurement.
{"formula": "BaPt2O6", "space_group": "P-31m", "property": "magnetocrystalline anisotropy and orbital moments", "method": {"name": "r²SCAN with spin–orbit coupling, by second variation with a local stand-in for r²SCAN's exchange–correlation kernel in the spins' response", "program": "dft", "known_error": "On 20 ferromagnetic metals in our tests, given their measured structures and orders, it had the measured easy direction for 15 and the anisotropy constant within a factor of two for 10, but another order can reverse its sign."}, "notes": ["These values belong to the calculated collinear order, which may well not be the real one, and another order would have others.", "The finest k-mesh has 1,568 points, with 154 empty bands and a smearing of 0.1 eV.", "The remaining notes are on the crystal's structure and ground state.", "Without a U, r²SCAN can turn an insulating oxide or halide with moments into a metal.", "The magnetic orders were compared without spin–orbit coupling, which is strong on Pt, and can change which is lowest.", "r²SCAN can give a metal moments that are too large, or that the real one lacks, and can choose the wrong order."], "caution": "The crystal's structure or ground state is in some doubt; see the notes after the results.", "values": {"anisotropy_constant_MJ_per_m3": null}, "structure": {"cell": {"a": 5.273, "c": 5.731}, "sites": [["Ba", "1a", 0, 0, 0], ["Pt", "2d", "1/3", "2/3", 0.5], ["O", "6k", 0.3779, 0, 0.3107]], "relaxed_in": "r²SCAN", "starting_structure": "a calculated one from the Open Quantum Materials Database"}, "ground_state": {"method": "r²SCAN", "program": "dft", "energy_above_hull_meV_per_atom": 45, "magnetic_order": "antiferromagnetic"}, "notes_on_the_results": {"notes": ["None of the figures below is given as a value, since r²SCAN opens a gap that the crystal lacks in its ground state.", "Spin–orbit coupling is added to the collinear state by second variation. In r²SCAN the spin moments within atomic spheres are Pt ±0.31, O ±0.17 μB. Without spin–orbit coupling, and on a rough k-mesh, the gap is about 0.1 eV, though the ground state's bands touch or overlap between its points.", "The easy axis comes out as c. Spins at right angles to it, along [1 −1 0], cost 13.25 meV per magnetic atom more, so K = 30.77 MJ/m³, to within about 0.42 from the k-points and their smearing.", "Orbital moments within atomic spheres, in second variation, with the spins along c and then along [1 −1 0], and positive where parallel to the atom's spin: Pt 0.128 and 0.092; O 0.015 and 0.019 μB.", "In the calculated order, spins are parallel out to 5.27 Å, and opposed in all of the Pt–Pt pairs at 5.73 Å and in none at 6.09 Å. The real crystal's pattern can be another.", "The remaining notes are on the crystal's structure and ground state.", "The Pt ions lie on a symmetry axis and, by a rough count from the net moment, may have their d level partly filled, and no run started from a Jahn–Teller distortion that alternates from ion to ion. So r²SCAN could have missed a gap that needs such a distortion, or an order of the orbitals or charges.", "Spin–orbit coupling takes the ground state's density of states at the Fermi level from 0.08 to 0.40 per eV per atom."]}, "run_times": {"this_property": ["r²SCAN single point with force-theorem magnetic anisotropy, 2 runs (18 atoms, 196 k-points, spin-polarised): 33 s and 1.9 min (1,568-point k-mesh for the non-self-consistent bands) on 16 vCPUs (AMD EPYC).", "pymatgen, Ewald sums of magnetic dipoles: 1 s on 4 vCPUs (AMD EPYC).", "Together these used 39 vCPU-minutes."]}}